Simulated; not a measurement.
{"formula": "TiB", "space_group": "Pnma", "property": "relaxed structure and ground state", "method": {"name": "B3LYP", "program": "dft", "in_general": "The crystal is relaxed with density functional theory in a plane-wave PAW code, using B3LYP, a hybrid functional that was fitted to molecules, with a fifth of exact exchange, with spin. DFT starts from a learned potential's guess (PET-MAD or PET-OMat) where that lies near the starting structure, and from the starting structure too where the guess goes far. A few collinear magnetic orders are tried wherever a moment survives, and the relaxation keeps the starting symmetry unless such an order lowers it. All this is at 0 K, for perfectly ordered crystals, without zero-point energy, spin–orbit coupling, a Hubbard U or long-range dispersion forces. Here r²SCAN relaxes each crystal first and searches its magnetic orders. B3LYP then relaxes it again on a coarser k-mesh, and its energy is corrected to the usual mesh by the change that r²SCAN shows between the two. In HSE06, where we tested it, that leaves an error of about 2 meV per atom in an insulator, and up to 20 in a metal. Where both functionals give a crystal no moments and a gap of over 0.15 eV, and r²SCAN shows that the coarser mesh displaces its structure, that is corrected in the same way."}, "notes": ["B3LYP began from r²SCAN's result, and ran on a coarser k-mesh. Its energy is corrected to the usual mesh by the change that r²SCAN shows between the two, which in a metal leaves it uncertain by 5 to 20 meV per atom."], "structure": {"cell": {"a": 6.127, "b": 3.043, "c": 4.572}, "sites": [["Ti", "4c", 0.1769, 0.25, 0.1231], ["B", "4c", 0.0297, 0.25, 0.5987]], "relaxed_in": "B3LYP", "starting_structure": "a measured one from the Crystallography Open Database", "before_relaxation": {"space_group": "Pnma", "cell": {"a": 6.12, "b": 3.06, "c": 4.56}, "sites": [["Ti", "4c", 0.177, 0.25, 0.123], ["B", "4c", 0.029, 0.25, 0.603]]}}, "values": {"volume_Å3_per_atom": 10.66, "density_g_per_cm3": 4.57, "band_gap_eV": 0.0, "magnetic_order": "none"}, "measured": ["Measured at an unlisted temperature: a = 6.120 Å, b = 3.060 Å and c = 4.560 Å (Wyckoff, Crystal Structures, volume 1, 1963; COD 9008946). The relaxed volume is 0.2% smaller. In the measured cell, the relaxed fractional coordinates put every atom within 0.02 Å of its measured place."], "notes_on_the_results": {"notes": ["Relaxed TiB: space group Pnma, 8 atoms in the primitive cell, 10.66 Å³ per atom, 4.57 g/cm³", "Neighbours: Ti has 7 B at 2.35 to 2.56 Å and 10 Ti at 2.88 to 3.28 Å. B has 2 B at 1.81 Å (115° apart) and 7 Ti at 2.35 to 2.56 Å.", "Formation energy: −0.833 eV per atom, from hcp Ti (space group P6_3/mmc) and α-rhombohedral B (space group R-3m).", "Magnetism: no moments. No lower state with moments came from a search in r²SCAN, or from a start with high spins in B3LYP.", "r²SCAN had relaxed the crystal to 10.59 Å³ per atom.", "Band gap (B3LYP): none, so it is a metal."]}, "run_times": {"this_calculation": ["r²SCAN single point, 7 runs (8 atoms): from 3 s (128 k-points) to 7 s (1,008 k-points) on 4 vCPUs (AMD EPYC), summing to 39 s.", "r²SCAN relaxation (8 atoms, 432 k-points, 7 steps): 5 s on 16 vCPUs (AMD EPYC).", "B3LYP single point, 3 runs (8 atoms, 128 k-points): from 28 s to 6.5 min (spin-polarised) on 16 vCPUs, summing to 8.1 min.", "B3LYP relaxation (8 atoms, 128 k-points, 5 steps): 3.8 min on 16 vCPUs (Intel Xeon).", "Together these used 3.2 vCPU-hours."]}}